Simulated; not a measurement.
{"formula": "Li3Mg2NpS6", "space_group": "C2/m", "property": "band gap", "method": {"name": "HSE06, without phonons or spin–orbit coupling", "program": "dft", "known_error": "We have no test on such magnets, and in our tests on four magnetic dioxides of actinides HSE06 missed the measured gap by 0.3 eV on average."}, "notes": ["Whether the gap is direct is judged in the zone of the magnetic cell, which is twice as large as the crystal's primitive cell and folds its bands.", "Spin–orbit coupling, which is left out, splits a partly filled f shell, and may change this gap markedly.", "The remaining notes are on the crystal's structure and ground state.", "A partly filled 5f shell has several states in r²SCAN, and a calculation can end in one that is up to 0.1 eV per atom above the lowest, with another gap and another ranking of the magnetic orders.", "The ground state's moments on neptunium are the spins alone, without the orbital moments that spin–orbit coupling brings. The real moments on neptunium, and their order, may be quite different, or they may vanish.", "r²SCAN puts the filled 5f levels of neptunium too high and the empty ones too low, so the real gap may be much wider than r²SCAN's.", "r²SCAN can choose the wrong magnetic order, or give one to a crystal that really has none."], "structure": {"cell": {"a": 6.436, "b": 11.15, "c": 6.501, "beta": 109.23}, "sites": [["Li", "2a", 0, 0, 0], ["Li", "4g", 0, 0.3352, 0], ["Mg", "4h", 0, 0.167, 0.5], ["Np", "2d", 0, 0.5, 0.5], ["S", "4i", 0.248, 0, 0.7419], ["S", "8j", 0.2471, 0.3337, 0.7439]], "relaxed_in": "r²SCAN", "starting_structure": "a calculated one from the Alexandria database"}, "values": {"band_gap_eV": 1.96, "gap_type": "indirect", "least_direct_gap_eV": 2.1, "band_gap_with_spin_orbit_eV": null}, "ground_state": {"method": "r²SCAN", "program": "dft", "energy_above_hull_meV_per_atom": 22, "band_gap_eV": 0.89, "band_gap_with_spin_orbit_eV": 0.87, "magnetic_order": "antiferromagnetic"}, "notes_on_the_results": {"notes": ["HSE06 with spin–orbit coupling isn't set up here for magnets. The change that the coupling makes in r²SCAN would leave a gap of 1.94 eV, but what it does to this partly filled shell there needn't hold in HSE06."]}, "run_times": {"this_property": ["HSE06 single point with band energies, 2 runs (24 atoms, 24 k-points, spin-polarised): 15 min (bands at 1 k-point) and 19 min (bands at 3 k-points) on 16 vCPUs (AMD EPYC).", "HSE06 single point with band energies (24 atoms, 24 k-points, bands at 3 k-points, spin-polarised): 8.7 min on 32 vCPUs (Intel Xeon).", "PBEsol+U single point, 2 runs (24 atoms, 9 k-points, spin-polarised): 18 to 37 s each on 4 vCPUs (Intel Xeon).", "PBEsol+U single point (24 atoms, 9 k-points, spin-polarised): 36 s on 16 vCPUs (AMD EPYC).", "PBEsol+U search for the lowest filling of the orbitals (24 atoms, 9 k-points, spin-polarised, light settings): 7.7 min on 4 vCPUs (Intel Xeon).", "Together these used 15 vCPU-hours."]}}